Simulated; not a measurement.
{"formula": "Y2NiAlO6", "space_group": "P2_1/c", "property": "magnetic ground state among collinear orders", "method": {"name": "r²SCAN+U (U = 2.4 eV on Ni)", "program": "dft", "known_error": "On oxides and halides with a U in our tests, it told rightly whether a magnet has a net moment or is an antiferromagnet in 158 of 184, missed measured ordered moments by 0.3 μB on average, and gave an order to 10 of 11 that really have none. Its competing phases and elements may have used any of our builds. Put on one zero, their energies agreed within 0.13 meV per atom in nine of ten, but about one magnetic run in fifty ended in another state."}, "notes": ["The moments are spins alone, and a site's is that within a sphere whose radius is about 0.4 of its atom's shortest bond.", "A label such as O1 counts that element's sites, in the structure's order.", "In our tests on oxides, the gap in r²SCAN with a U missed measured ones by 0.5 eV on average, and was about as often too wide as too narrow."], "caution": "Some of these results are doubtful; see the notes after them.", "structure": {"cell": {"a": 5.183, "b": 5.545, "c": 8.946, "beta": 125.41}, "sites": [["Y", "4e", 0.2316, 0.0727, 0.7492], ["Ni", "2a", 0, 0, 0], ["Al", "2d", 0.5, 0, 0.5], ["O", "4e", 0.1615, 0.1825, 0.452], ["O", "4e", 0.2569, 0.6974, 0.4528], ["O", "4e", 0.3445, 0.0248, 0.2491]], "relaxed_in": "r²SCAN+U (U = 2.4 eV on Ni)", "starting_structure": "a calculated one from the Alexandria database"}, "values": {"magnetic_order": "ferromagnetic", "kind_of_order_is_decided_in_this_method": false, "net_moment_μB_per_formula_unit": 1.0, "magnetisation_T": 0.11, "site_moments_μB": {"Ni": 1.02, "O1": 0.06, "O2": -0.04, "O3": -0.05}, "list_of_orders": [{"order": "spins opposed in all of the Ni–Ni pairs at 5.18 Å, half at 5.26 Å and all at 7.29 Å", "energy_meV_per_magnetic_atom": -0.1}, {"order": "parallel spins", "energy_meV_per_magnetic_atom": 0}, {"order": "spins opposed in all of the Ni–Ni pairs at 5.18 Å, half at 5.26 Å and none at 7.29 Å", "energy_meV_per_magnetic_atom": 0.1}, {"order": "spins opposed in none of the Ni–Ni pairs at 5.18 Å, half at 5.26 Å and all at 7.29 Å", "energy_meV_per_magnetic_atom": 0.7}]}, "ground_state": {"method": "r²SCAN+U", "program": "dft", "energy_above_hull_meV_per_atom": 32}, "notes_on_the_results": {"notes": ["By their coarse meshes of k-points, the list's energies can be several meV off.", "The magnetic order is undecided, since the lowest states are too close to rank with confidence. One of them has opposed spins and no net moment, and the values are for another.", "No state is clearly lower than this one, of those found from 11 collinear starts. The list's distances and energies, per Ni, are from rougher runs with fewer k-points, on the structure relaxed from parallel spins. With the full k-points, and relaxed only where that promised a gain, the best other state lies 0.1 meV per Ni lower. That is so slight that parallel spins are shown by convention. The gap depends on the order: in r²SCAN+U and on the same k-points, another state, with opposed spins and no net moment, has a gap that is 0.19 eV wider. The list leaves out further states, from +0.9 up.", "The electrons with a U may settle in several states, and this is the lowest that a search found in this cell. A run that starts from free atoms' orbitals, with high parallel spins, ends instead in another insulating state with moments of 2.0 μB. That lies 59 meV per atom above the lowest state that a search of the orbitals finds, with both on a starting guess that a learned potential had relaxed and DFT hadn't."]}}